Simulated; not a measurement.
{"formula": "ErCrB4", "space_group": "Pbam", "property": "electric field gradients and quadrupole couplings", "method": {"name": "r²SCAN", "program": "our DFT code", "known_error": "In our tests on 74 crystals, none a known magnet or with a U, 83 quadrupole couplings lay typically 10% from the measured ones, but small ones can be far off, and in four salts with nearly degenerate d orbitals Fe's Mössbauer splittings were mostly 1.6 to 3 times too large."}, "notes": ["The gradients are for atoms at rest. Vzz is the tensor's principal value of largest size. A coupling is the size of eQVzz/h, for the isotope's tabulated quadrupole moment Q (Stone, IAEA, INDC(NDS)-0833, 2021). A site's number counts its element's sites in the structure's order.", "The gradients are those of the magnetic state, whose order, uneven filling of the orbitals or slight distortion can give a site a gradient or an asymmetry that the structure's symmetry forbids. Where it makes a site's atoms differ, the largest is given. An NQR line leaves out the hyperfine field of that order, which would split it.", "In our tests on five metals of lanthanides with 4f in the core, each relaxed in both codes, our DFT code's and VASP's gradients at atoms other than the lanthanide and Pt differed by up to a quarter, and small ones and their asymmetries by more.", "Any hyperfine field from the 4f moments of Er is left out.", "The remaining notes are on the crystal's structure and ground state.", "Er is calculated as trivalent, with its 4f electrons held in the core, so their moment and levels are left out. Its PAW file is pslibrary's, regenerated with an added f projector that was set by agreement with VASP.", "r²SCAN can give a metal moments that are too large, or that the real one lacks, and can choose the wrong order."], "caution": "Some of these results are doubtful; see the notes after them.", "structure": {"cell": {"a": 5.907, "b": 11.42, "c": 3.426}, "sites": [["Er", "4g", 0.1244, 0.1511, 0], ["Cr", "4g", 0.1267, 0.4171, 0], ["B", "4h", 0.0249, 0.6917, 0.5], ["B", "4h", 0.1136, 0.5469, 0.5], ["B", "4h", 0.1367, 0.9679, 0.5], ["B", "4h", 0.2166, 0.8151, 0.5]], "relaxed_in": "r²SCAN", "starting_structure": "a calculated one from the Materials Project"}, "values": {"sites": {"Er": {"Vzz_1e21_V_per_m2": null}, "Cr": {"Vzz_1e21_V_per_m2": 2.29, "asymmetry": 0.64, "isotope": "53Cr", "quadrupole_coupling_size_MHz": 8.32, "highest_NQR_line_MHz": 4.43}, "B1": {"Vzz_1e21_V_per_m2": -0.58, "asymmetry": 0.84, "Vzz_axis": "at 32° to its shortest bond (to B)", "isotope": "11B", "quadrupole_coupling_size_MHz": 0.571, "highest_NQR_line_MHz": 0.318}, "B2": {"Vzz_1e21_V_per_m2": 0.55, "asymmetry": 0.51, "Vzz_axis": "along c", "isotope": "11B", "quadrupole_coupling_size_MHz": 0.539, "highest_NQR_line_MHz": 0.281}, "B3": {"Vzz_1e21_V_per_m2": -0.62, "asymmetry": 0.88, "Vzz_axis": "at 38° to its shortest bond (to B)", "isotope": "11B", "quadrupole_coupling_size_MHz": 0.611, "highest_NQR_line_MHz": 0.343}, "B4": {"Vzz_1e21_V_per_m2": -0.45, "asymmetry": 0.35, "Vzz_axis": "towards a neighbouring B", "isotope": "11B", "quadrupole_coupling_size_MHz": 0.446, "highest_NQR_line_MHz": 0.228}}}, "ground_state": {"method": "r²SCAN", "program": "our DFT code", "energy_above_hull_meV_per_atom": 0, "magnetic_order_without_4f_moments": "antiferromagnetic"}, "notes_on_the_results": {"notes": ["In 10²¹ V/m², Vzz comes out as −5.95 (asymmetry 0.61) at Er. That isn't given as a value, since the 4f electrons are frozen as a round shell, which leaves out their own gradient.", "By Löwdin's projections, B1's p orbital along the axis of Vzz holds 0.88 electrons, and the two across it 0.85 each on average; B2's p orbital along the axis of Vzz holds 0.90 electrons, and the two across it 0.86 each on average; B3's p orbital along the axis of Vzz holds 0.88 electrons, and the two across it 0.85 each on average. These counts move charge from anions to cations, so they compare only between sites with like neighbours, and to about 0.03 electron. In our tests an imbalance of under 0.2 electron followed the gradient poorly.", "At Cr, a coarser mesh of k-points may change the gradient by up to a quarter, or by 0.04 × 10²¹ V/m² where it is small.", "Where the asymmetry is near 1, Vzz's sign and axis say little."]}, "run_times": {"this_property": ["Our DFT code, r²SCAN single point with electric field gradients, 2 runs (24 atoms, spin-polarised): 66 s (360 k-points) and 2.2 min (832 k-points) on 16 vCPUs (AMD EPYC).", "Our DFT code, r²SCAN single point (24 atoms, 360 k-points, spin-polarised): 86 s on 16 vCPUs (AMD EPYC).", "Together these used 75 vCPU-minutes."]}}